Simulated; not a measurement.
{"formula": "Sr3Cr(BO3)3", "space_group": "R-3", "property": "magnetic ordering temperature, exchange couplings and magnons", "method": {"name": "r²SCAN+U (U = 1 eV on Cr) fit to collinear orders' energies, with a classical Monte Carlo", "program": "The DFT code and UppASD 6.0.2", "known_error": "On oxides and fluorides with a U it was mostly too low, and came within a quarter of the measured ordering temperature for 7 of 9 in our first test but only 1 of 11 in a second, where it gave 0.1 to 2 times the measured one, and it was far too high for a ferromagnetic iodide."}, "notes": ["These values belong to the calculated collinear order, which may well not be the real one, and another order would have others.", "The couplings are from the energies of collinear orders, with the relaxed crystal held. 13 runs were made, in cells of up to 64 atoms. The k-meshes have 18 to 27 points.", "The model leaves out anisotropy, which can hold a collinear order against a small gain.", "The Curie–Weiss temperature is much rougher than an ordering temperature, and can have the wrong sign where couplings compete.", "A coupling's neighbours are the number of such pairs that an atom of its first site has, on average.", "With the same couplings, quantum spins S would have mean-field and Curie–Weiss temperatures (S + 1)/S times as large as these classical ones.", "With a U the couplings and magnons may still be too strong. Classical spins order too low, which can hide that in the temperature.", "An element's sites are numbered as they come in the structure.", "The remaining notes are on the crystal's structure and ground state.", "In our tests on oxides, the gap in r²SCAN with a U missed measured ones by 0.5 eV on average, and was about as often too wide as too narrow.", "r²SCAN+U can choose the wrong magnetic order, or give one to a crystal that really has none."], "caution": "Some of these results are doubtful; see the notes after them.", "values": {"curie_temperature_K": null, "mean_field_temperature_K": null, "curie_weiss_temperature_K": 6.2, "model_keeps_the_order": false, "magnon_bandwidth_meV": null, "mean_spins_with_what_they_induce_μB": {"Cr1": 3.0, "Cr2": 3.0}, "chief_couplings": [{"pair": "Cr1–Cr2", "distance_Å": 4.51, "neighbours": 2, "J_meV": 0.8}, {"pair": "Cr1–Cr2", "distance_Å": 7.07, "neighbours": 6, "J_meV": 0.0}, {"pair": "Cr1–Cr1", "distance_Å": 7.53, "neighbours": 6, "J_meV": -0.01}, {"pair": "Cr2–Cr2", "distance_Å": 7.53, "neighbours": 6, "J_meV": 0.0}, {"pair": "Cr2–Cr2", "distance_Å": 9.01, "neighbours": 2, "J_meV": 0.0}]}, "structure": {"cell": {"a": 11.969, "c": 9.011}, "sites": [["Sr", "18f", 0.0391, 0.4722, 0.3049], ["Cr", "3a", 0, 0, 0], ["Cr", "3b", 0, 0, 0.5], ["B", "18f", 0.054, 0.1845, 0.232], ["O", "18f", 0.0101, 0.2639, 0.1842], ["O", "18f", 0.0257, 0.8801, 0.1374], ["O", "18f", 0.0482, 0.1578, 0.3824]], "relaxed_in": "r²SCAN+U (U = 1 eV on Cr)", "starting_structure": "a guess, made by putting other elements into another crystal's structure, and relaxing or resizing it with learned potentials"}, "ground_state": {"method": "r²SCAN+U", "program": "dft", "energy_above_hull_meV_per_atom": 0, "magnetic_order": "ferromagnetic", "kind_of_order_is_decided_in_this_method": false}, "notes_on_the_results": {"notes": ["They are fitted to E = −Σ J e·e over pairs of unit vectors, so a positive J favours parallel spins. There are 6 couplings, out to 9.0 Å, which take in those of longer bonds. Of the couplings, 1 is too small to tell from none, and taken as none. The fit misses the energies by 0.00 meV per spin, where those energies span 1.6 meV per spin.", "All of one atom's couplings add up to: Cr1 +1.56, Cr2 +1.62 meV.", "Cooled in UppASD, the model ends in a spiral or canted state, 0.02 meV per spin below this order. That gain is 2.0% of the cooled state's energy. In that state the Cr1–Cr2 pairs at 7.07 Å that are parallel in this order have a mean cosine of −0.50, and the Cr1–Cr1 pairs at 7.53 Å that are parallel in this order have a mean cosine of −0.50.", "In a classical Monte Carlo (UppASD) the cooled state orders at 0.62 K, against 6.3 K in mean field. Since that state isn't the collinear order that was calculated, neither of its temperatures is given as a value. Its couplings of over a twentieth of the strongest join the spins only into chains. The Monte Carlo's figure then rests on what little holds the order together, and on the shape of the sample that was simulated, so it isn't given as a value. Whether and where the real crystal orders would also depend on quantum fluctuations and on the anisotropy, which is left out.", "The remaining notes are on the crystal's structure and ground state.", "The magnetic order is undecided, since the lowest states are too close to rank with confidence."]}, "run_times": {"this_property": ["r²SCAN+U single point, 11 runs (64 atoms, spin-polarised): from 18 s (3×3×3 k-mesh) to 39 s (18 k-points) on 16 vCPUs (AMD EPYC), summing to 5.3 min.", "r²SCAN+U single point, 2 runs (32 atoms, 3×3×3 k-mesh, spin-polarised): 12 s each on 4 vCPUs (AMD EPYC).", "UppASD, classical Heisenberg Monte Carlo temperature scan with the model's ground state (2 spins and 15 couplings per cell, supercells of some thousands of spins): 24 s on 16 vCPUs (AMD EPYC).", "Together these used 94 vCPU-minutes."]}}